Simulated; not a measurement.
{"formula": "Cs3La2ScSe6", "space_group": "C2/m", "property": "spin–orbit splittings at the band edges", "method": {"name": "r²SCAN with spin–orbit coupling", "program": "dft", "known_error": "In our tests on 11 semiconductors with no atom heavier than tellurium, r²SCAN's split-off energies were typically 5% under the measured ones (in Carrier and Wei, arXiv:cond-mat/0403409), while its gaps are usually too narrow, and its spin splittings have had only one test against measurement (Sakano et al., arXiv:1205.3005)."}, "notes": ["The bands, and so the gap, were made self-consistent with spin–orbit coupling, with no atom moved.", "The crystal has an inversion, which with time reversal keeps every level twofold, so no band's spins are split.", "Coordinates of k are in the reciprocal axes of the conventional cell.", "The remaining notes are on the crystal's structure and ground state.", "The gap in r²SCAN+rVV10 is typically 20 to 30% too narrow, by our tests."], "caution": "Some of these results are doubtful; see the notes after them.", "values": {"r²SCAN_gap_without_the_coupling_eV": 2.23, "r²SCAN_gap_with_the_coupling_eV": 2.1, "valence_top_at": "Γ", "conduction_bottom_at": "zone-boundary point k = (0, 1, 0)", "valence_spin_splitting_meV": 0, "valence_spin_splitting_coefficient_α_eV_Å": 0, "conduction_spin_splitting_meV": 0, "conduction_spin_splitting_coefficient_α_eV_Å": 0}, "structure": {"cell": {"a": 7.469, "b": 12.929, "c": 8.66, "beta": 106.73}, "sites": [["Cs", "2a", 0, 0, 0], ["Cs", "4g", 0, 0.3279, 0], ["La", "4h", 0, 0.1663, 0.5], ["Sc", "2d", 0, 0.5, 0.5], ["Se", "4i", 0.2533, 0, 0.6897], ["Se", "8j", 0.2173, 0.3451, 0.6869]], "relaxed_in": "r²SCAN+rVV10", "starting_structure": "a calculated one from the Alexandria database"}, "ground_state": {"method": "r²SCAN+rVV10", "program": "dft", "energy_above_hull_meV_per_atom": 23, "magnetic_order": "none"}, "notes_on_the_results": {"notes": ["Without the coupling, the valence edge at Γ has three levels within 176 meV. With it, the second pair of levels there lies 106 meV lower than the first, and the third 471 meV lower. The closest fit to one threefold level has a split-off energy of 390 meV. That doesn't count as a value, since without the coupling another level lies only 251 meV beyond them, and may be among those pairs.", "Without the coupling, the conduction edge isn't a threefold level that lies clear of the other bands, so it gets no split-off energy."]}, "run_times": {"this_property": ["r²SCAN single point, 2 runs (12 atoms): 19 s (3×3×3 k-mesh) and 39 s (100 k-points) on 4 vCPUs (Intel Xeon).", "r²SCAN single point with band energies, 2 runs (12 atoms, 3×3×3 k-mesh): 12 s (bands at 51 k-points) and 18 s (bands at 77 k-points) on 16 vCPUs (Intel Xeon).", "r²SCAN single point with band energies (12 atoms, 3×3×3 k-mesh, bands at 36 k-points): 30 s on 4 vCPUs (Intel Xeon).", "r²SCAN+SOC single point with band energies (12 atoms, 3×3×3 k-mesh, with a search for the band edges over many further k-points): 26 s on 16 vCPUs (Intel Xeon).", "Together these used 21 vCPU-minutes."]}}